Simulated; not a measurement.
{"property": "capture of carriers at a defect's level", "host": "α-Al₂O₃", "formula": "Al2O3", "space_group": "R-3c", "defect": "Hf on a site of Al next to Mg on a site of Al", "symbol": "Hf_Al–Mg_Al", "level": "(-1/-2)", "series": ["Capture at the levels of Hf_Al–Mg_Al in α-Al₂O₃", "Capture at the (-1/-2) level of Hf_Al in α-Al₂O₃, alone and with a neighbouring defect", "Capture at the (-1/-2) level of Mg_Al in α-Al₂O₃, alone and with a neighbouring defect"], "method": "Every value is calculated by DFT, and not measured, in our plane-wave PAW DFT code. Each is under its method's name: the screened hybrid HSE06; DD-r²SCAN, which is r²SCAN with a share of 1/ε∞ = 0.322 of unscreened exact exchange; the middle-range hybrid HISS; or plain r²SCAN, whose gap is too narrow. The cell has 190 sites, on r²SCAN's lattice, with one mean-value k-point and smooth cutoffs centred on 510 eV (HSE06 and HISS) and 540 eV (DD-r²SCAN and r²SCAN). Each charge's start came from a search of many sites, shapes and spins in r²SCAN and HSE06, on an earlier build. HSE06 relaxed those starts. To find two states that a downhill path joins, one charge's structure is then given the other charge and relaxed. Each method relaxed both states at those spins, and followed each along the line through the minima, with closed shells kept unpolarised. Lower electronic states were searched for at both minima's structures, and not at the other points. The points take a looser SCF tolerance than the default, which moved a test's energy by under 0.2 meV. Where the carrier leaves its orbital on the defect, the difference of the two curves is extended as a straight line. Levels have Kumagai and Oba's correction (Phys. Rev. B 89, 195205), and count from that method's own band edges. The ions beyond the cell are added, as a second vibration that a point charge displaces, to the relaxation energies, Huang–Rhys factors, light, barriers and cross-sections. Cross-sections follow Alkauskas, Yan and Van de Walle (Phys. Rev. B 90, 075202), on each method's anharmonic curves. All take HSE06's electron–phonon coupling with the bands within 26 meV of the edge, uncorrected for the cell's charge, and a point charge's Sommerfeld factor at HSE06's harmonic mean mass. That analysis is by our own code. There is no spin–orbit coupling, dispersion term, vibrational entropy or narrowing of the gap by vibrations.", "lab_check": {"result": "This kind missed most of the marks that were set before it was compared with measurements. Only its levels passed. The figures are HSE06's, mostly for Si, Ge and GaN, and no gate oxide or silicon nitride was checked.", "levels": "Passed in HSE06 and DD-r²SCAN, and missed in the other two. 55 of 57 were found, and missed by 0.13 eV on average (10% of the gap), and by up to 0.67. DD-r²SCAN's missed by 0.13, HISS's by 0.18 and r²SCAN's by 0.28. Differences within a host missed by 0.14 eV, which is 90% of their mean size, though those over 0.2 eV had the right sign in 93% of pairs. The only three in oxides (Ga₂O₃ and ZnO) were all about 0.4 eV too shallow (34 to 71% of their depth). HSE06's gaps of GaN and AlN are 8% too narrow, and the other hybrids' 5 to 16% too wide. Oxides' gaps may be further off.", "relaxation_energies": "Missed. 20 were too large by 0.17 eV on average (53% of the measured mean), as an offset and not a factor, and the other hybrids' were larger still. In GaN about 0.07 eV of that comes from how the measured ones are defined. Changes within a host were good to 28%, and those over 0.1 eV had the right sign in 96% of pairs. Ten phonon energies were 37% too low, largely as they leave out the ions beyond the cell.", "light": "Missed. All 16 energies were too low, by 0.45 eV on average (17%; DD-r²SCAN's missed by 12% and HISS's by 11%) and by up to 1.3 in ZnO, though changes over 0.2 eV within a host all had the right sign. Ten widths in GaN were within 11% on average, but their order was unreliable.", "cross_sections": "Missed badly. 30 of 44 got a value. The 16 that release under three times their relaxation energy were off by a median factor of 10, and by up to 10⁵. The other 14 were off by a median factor of about 6,000, and by up to 10¹⁰ or more, nearly all too low, as were all 7 at attractive centres.", "barriers": "Missed. The cross-sections' own had a value for only 11, which missed by 0.02 eV on average, or as much as their size. Of the 16 classical barriers on the curves, 8 were under 0.1 eV, and the rest were 0.12 to 2.3 eV. So a high barrier or a small cross-section here doesn't show that the real capture is slow."}, "known_error": "A random sample, of 69 levels of 25 defects, was repeated in HSE06 in a cell about twice as large, at one k-point. In gaps over 2 eV the levels moved by 0.3% of the gap on average, the relaxation energies by 1.5% of their mean and the barriers by 5% of theirs. In narrower gaps those were 1.3%, 7% and 27%, the last mostly in a few cases. Cross-sections typically moved under twofold, but at worst by over 10⁵ (in Ge). By the later, fuller set of those repeats, about one in nine distances between the minima, and one in seven Huang–Rhys factors, moved by 10% or more. Searching 26 crossings in all coordinates changed their barriers by about 20% of their mean, and lowered 5 by over 0.1 eV. In a small cell, VASP's HSE06 repeated 172 sums of the two relaxation energies to 0.3% of their mean in the wider gaps, and to 0.5% in the narrower. In one more it ended in another electronic state, and was 55% higher. A barrier that rests on an extended curve is rough. Searching 61 defects again, with three times the random moves, found a lower state at 7 of their 183 stable charges (4%).", "definitions": "Q is the mass-weighted distance along the straight line from the higher charge's minimum (x = 0) to the lower's (x = 1). A charge's relaxation energy is its energy at the other's structure above its own minimum. Its phonon energy is from the cell's curvature along Q about that minimum, and its Huang–Rhys factor counts the phonons in its relaxation. A barrier on the curves is the least classical energy at which the two states meet, with the carrier at its band's edge. Tunnelling or a crossing off the line can make a real activation energy far lower, and a repulsive centre's field adds to it. Marcus's is (released − λ)²/4λ, for the mean relaxation energy λ, where the two are within twofold. A capture is inverted if it releases more than the final charge's relaxation energy. Light's energies are vertical ones, between the level and that band's edge. They're given where they lie in the gap and both charges keep the carrier on the defect, and don't show that it glows. A width is at half height, for a Gaussian. It takes one vibration along the line for all those in the cell, and so is narrower than they would give wherever soft and stiff ones both take part. A cross-section is for direct capture by many phonons alone, into one final structure, and is the coefficient over √(3kT/m), with the density-of-states mass. It leaves out capture through excited or hydrogen-like states, other vibrations, Auger capture and light, so a real one can be far larger. The carrier is taken to be in its band, though many oxides trap holes by themselves. A host's atom between the sites, with an empty site beside it, has sometimes just swung aside by about 1 Å, with its bonds whole. A small v is a vacancy.", "notes_with_values_in_HSE06_unless_they_name_another_method": ["Some of these results are doubtful; see the notes after them."], "band_gap_eV": {"HSE06": 8.11, "DD-r²SCAN": 10.15, "HISS": 9.45, "r²SCAN": 7.15}, "level_above_valence_band_eV": {"HSE06": 7.63, "DD-r²SCAN": 8.91, "HISS": 8.47, "r²SCAN": 6.9}, "distance_between_the_minima_u½Å": {"HSE06": 5.35, "DD-r²SCAN": 5.46, "HISS": 5.58, "r²SCAN": 5.02}, "longest_move_of_an_atom_Å": {"HSE06": 0.92, "DD-r²SCAN": 0.94, "HISS": 0.95, "r²SCAN": 0.88}, "part_of_each_relaxation_energy_from_ions_beyond_the_cell_eV": 0.39, "states": [{"charge": -1, "net_spin_μB": 1, "structure_in_HSE06": "One Hf lies on a 6-fold site of Al, with 6 O at 1.96 to 2.19 Å. One Mg lies on a 6-fold site of Al, with 6 O at 1.93 to 2.12 Å. Those two atoms are 3.45 Å apart.", "relaxation_energy_eV": {"HSE06": 2.38, "DD-r²SCAN": 2.47, "HISS": 2.52, "r²SCAN": 2.3}, "phonon_energy_meV": {"HSE06": 43, "DD-r²SCAN": 44, "HISS": 45, "r²SCAN": 42}, "Huang_Rhys_factor": {"HSE06": 50.0, "DD-r²SCAN": 51.0, "HISS": 51.0, "r²SCAN": 49.0}}, {"charge": -2, "net_spin_μB": 0, "structure_in_HSE06": "One Hf lies on a 6-fold site of Al, with 6 O at 1.99 to 2.24 Å. One Mg lies on a 6-fold site of Al, with 6 O at 1.93 to 2.10 Å. Those two atoms are 3.40 Å apart. Of the host's other atoms, these have drawn apart: O–Al from 1.97 to 2.79 Å, Al–O from 1.97 to 2.85 Å and Al–O from 1.97 to 2.82 Å.", "relaxation_is_a_rough_one_from_an_extended_curve_in": "HSE06", "relaxation_energy_eV": {"HSE06": 2.16, "DD-r²SCAN": 2.31, "HISS": 2.29, "r²SCAN": 1.7}, "phonon_energy_meV": {"HSE06": 49, "DD-r²SCAN": 50, "HISS": 51, "r²SCAN": 48}, "Huang_Rhys_factor": {"HSE06": 40.0, "DD-r²SCAN": 42.0, "HISS": 41.0, "r²SCAN": 31.0}}], "electron_capture": {"reaction": "Hf_Al–Mg_Al(-1) + e⁻ → Hf_Al–Mg_Al(-2)", "centre": "repulsive", "energy_released_eV": {"HSE06": 0.48, "DD-r²SCAN": 1.24, "HISS": 0.98, "r²SCAN": 0.25}, "Marcus's_barrier_eV": {"HSE06": 0.35, "DD-r²SCAN": 0.14, "HISS": 0.21, "r²SCAN": 0.38}, "absorbed_light_that_frees_the_carrier_eV": {"HSE06": 2.86, "DD-r²SCAN": 3.71, "HISS": 3.5, "r²SCAN": 2.56}, "direct_multiphonon_cross_section_at_300_K_cm²": {"HSE06": "under 1e-24", "DD-r²SCAN": 4.1e-22, "HISS": "under 1e-24", "r²SCAN": "under 1e-24"}, "in_HSE06": {"coupling_eV_per_u½Å": 0.076, "coupling_taken_at": "Hf_Al–Mg_Al(-2)", "Sommerfeld_factor_at_300_K": 0.011}}, "hole_capture": {"reaction": "Hf_Al–Mg_Al(-2) + h⁺ → Hf_Al–Mg_Al(-1)", "centre": "attractive", "energy_released_eV": {"HSE06": 7.63, "DD-r²SCAN": 8.91, "HISS": 8.47, "r²SCAN": 6.9}, "barrier_on_the_curves_eV": {"HSE06": "over 2.5", "DD-r²SCAN": "over 2.5", "HISS": "over 2.5", "r²SCAN": "over 2.5"}, "Marcus's_barrier_eV": {"HSE06": "over 2.5", "DD-r²SCAN": "over 2.5", "HISS": "over 2.5", "r²SCAN": "over 2.5"}, "emitted_light_eV": {"HSE06": 5.25, "DD-r²SCAN": 6.43, "HISS": 5.95, "r²SCAN": 4.6}, "its_width_at_0_K_eV": {"HSE06": 0.65, "DD-r²SCAN": 0.66, "HISS": 0.66, "r²SCAN": 0.65}, "doubts_on_the_cross_section": "In HSE06 the capture releases over three times its relaxation energy, where one vibration gives far too little, and other routes usually take over. An attractive centre often captures much faster through its hydrogen-like states.", "direct_multiphonon_cross_section_at_300_K_cm²": {"HSE06": "under 1e-24", "DD-r²SCAN": "under 1e-24", "HISS": "under 1e-24", "r²SCAN": "under 1e-24"}, "in_HSE06": {"coupling_eV_per_u½Å": 0.043, "coupling_taken_at": "Hf_Al–Mg_Al(-2)", "Sommerfeld_factor_at_300_K": 31.0}}, "agreement_between_methods": {"the_level_lies": {"in the gap's upper half": "HSE06, DD-r²SCAN, HISS and r²SCAN"}, "the_lower_barrier_on_the_curves_is": {"the electron's": "HSE06, DD-r²SCAN, HISS and r²SCAN"}, "the_electron's_capture_is": {"not inverted": "HSE06, DD-r²SCAN, HISS and r²SCAN"}, "the_hole's_capture_is": {"inverted": "HSE06, DD-r²SCAN, HISS and r²SCAN"}, "range_of_λ_among_the_hybrids_as_percent_of_its_mean": 6}, "atoms_in_HSE06": {"orbital_that_takes_the_carrier": "By Löwdin's projections at x = 0.5 and one k-point, which can make like atoms differ, it has 53% on Hf1 (mostly d) and 15% on Al1 (mostly p), and 3% on the half of the atoms that is furthest from the defect.", "bonds_and_near_distances_that_change_most_Å_from_-1_to_-2": ["Al1–O16 2.005 → 2.847", "Al1–O17 1.987 → 2.819", "O14–Al1 1.992 → 2.794", "O13–Al3 1.998 → 2.116", "Al2–O15 2.011 → 2.113", "O17–Al4 1.962 → 1.868"], "columns": "atom | place at x = 0, in Å from the defect's middle | move to x = 1, in Å | moments at x = 0 and 1, in μB | Bader charges likewise", "nearest_atoms": ["Hf1 | -0.01 -1.37 -1.05 | 0.02 0.00 0.09 | 0.64 0.00 | 2.18 1.60", "Mg1 | 0.01 1.37 1.05 | -0.01 0.03 -0.04 | 0.00 0.00 | 1.74 1.74", "O1 | 0.80 2.95 1.84 | 0.01 0.00 0.00 | 0.00 0.00 | -1.72 -1.72", "O2 | -1.76 1.22 1.87 | 0.01 -0.02 -0.01 | 0.00 0.00 | -1.72 -1.72", "O3 | -0.89 0.26 -0.41 | -0.07 0.05 -0.09 | 0.01 0.00 | -1.60 -1.61", "O4 | 1.03 -0.12 1.82 | 0.07 0.13 0.07 | 0.01 0.00 | -1.73 -1.75", "O5 | -1.04 -3.00 -0.32 | 0.00 -0.02 -0.07 | 0.04 0.00 | -1.66 -1.64", "O6 | 1.92 -1.54 -0.33 | 0.04 0.02 -0.05 | 0.04 0.00 | -1.66 -1.64", "O7 | 1.52 1.32 -0.42 | -0.01 -0.01 0.00 | 0.00 0.00 | -1.72 -1.72", "O8 | -0.71 2.72 -0.43 | 0.00 0.02 -0.01 | 0.00 0.00 | -1.72 -1.72", "O9 | 0.81 -2.70 -2.57 | 0.00 -0.01 0.01 | 0.01 0.00 | -1.66 -1.67", "O10 | -1.53 -1.47 -2.60 | 0.01 0.02 0.03 | 0.03 0.00 | -1.67 -1.67", "O11 | 0.77 -0.04 -2.60 | -0.01 -0.02 0.03 | 0.03 0.00 | -1.67 -1.67", "Al1 | 0.03 -1.42 2.61 | -0.01 0.03 -0.92 | 0.02 0.00 | 2.58 2.34", "O12 | -1.64 -1.31 1.79 | -0.15 -0.02 0.06 | 0.01 0.00 | -1.74 -1.76", "O13 | 3.15 1.24 1.81 | 0.04 0.02 0.00 | 0.00 0.00 | -1.73 -1.72", "O14 | -0.70 -0.15 3.96 | -0.04 0.06 0.09 | 0.00 0.00 | -1.73 -1.71", "Al2 | -2.37 -0.02 3.14 | 0.06 -0.03 0.04 | 0.00 0.00 | 2.59 2.59", "Al3 | 2.40 -0.06 3.13 | -0.04 -0.03 0.08 | 0.00 0.00 | 2.59 2.59", "O15 | -3.87 -0.05 1.81 | -0.03 0.02 -0.01 | 0.00 0.00 | -1.73 -1.72", "O16 | 1.49 -1.43 3.99 | 0.08 0.01 0.09 | 0.00 0.00 | -1.73 -1.71", "O17 | -0.71 -2.67 3.97 | -0.03 -0.06 0.09 | 0.00 0.00 | -1.73 -1.71", "Al4 | 0.03 -1.41 5.28 | 0.00 0.00 -0.15 | 0.00 0.00 | 2.59 2.59"]}, "curves_in_HSE06": {"columns": "x | Q in u½Å | the cell's energy in eV above its own minimum, of Hf_Al–Mg_Al(-1) | of Hf_Al–Mg_Al(-2). Brackets mark a point that the curve leaves out, as one charge's electrons are changing their state there or before it, and a dash one that wasn't obtained.", "points": ["-0.49 | -2.64 | 2.629 | (4.454)", "-0.38 | -2.05 | 1.430 | (3.237)", "-0.27 | -1.44 | 0.630 | (2.403)", "-0.18 | -0.94 | 0.242 | (1.971)", "0.00 | 0.00 | 0.000 | (1.585)", "0.12 | 0.67 | 0.078 | (1.493)", "0.25 | 1.34 | 0.255 | 1.415", "0.38 | 2.00 | 0.465 | 1.267", "0.50 | 2.67 | 0.677 | 1.022", "0.62 | 3.34 | 0.893 | 0.705", "0.75 | 4.01 | 1.145 | 0.375", "0.88 | 4.68 | 1.487 | 0.110", "1.00 | 5.35 | 1.985 | 0.000", "1.15 | 6.13 | 2.866 | 0.203", "1.25 | 6.66 | 3.713 | 0.629", "1.35 | 7.24 | 4.908 | 1.429", "1.46 | 7.81 | 6.423 | 2.633"]}, "host_crystal": {"primitive_cell_Å": ["-4.7596 0.0000 0.0000", "2.3798 -4.1219 0.0000", "-2.3798 1.3740 4.3321"], "supercell_matrix": [[-2, -3, -1], [0, 2, -1], [3, 0, -1]], "nearest_image_Å": 12.7, "means_over_directions_in_r²SCAN": {"optical_permittivity": 3.1, "static_permittivity": 10.1, "mean_longitudinal_optical_phonon_meV": 108}, "masses_of_one_band_and_valley_in_HSE06": {"electron": {"density_of_states": 0.38, "harmonic_mean": 0.38}, "hole": {"density_of_states": 2.1, "harmonic_mean": 0.9}}}, "notes_on_the_results": {"notes_with_values_in_HSE06_unless_they_name_another_method": ["This Hf_Al–Mg_Al(-1) lies 0.05 eV above the lowest that was found at that charge. The level between the two charges' lowest states is at 7.68 eV from the valence band's edge.", "At the other charge's structure Hf_Al–Mg_Al(-2) has a lower electronic state than the one whose values are given: by 0.69 eV in DD-r²SCAN (net spin 2 μB), 0.59 eV in HISS (net spin 2 μB) and 0.35 eV in r²SCAN (net spin 2 μB).", "In the search for starts this pair at -2 lay above its separated parts at every Fermi level, so there it isn't bound, and would last only while they can't move.", "In HSE06, DD-r²SCAN, HISS and r²SCAN an atom moves by over 0.6 Å, so one straight vibration describes the change only roughly.", "In r²SCAN the relaxation energy of Hf_Al–Mg_Al(-2) is from a calculated point that the curves leave out, where the carrier has partly spread. The extended curve passes above it, at 2.11 eV, since the spreading lowers that point and the extension can overshoot."]}, "run_times": ["HSE06 relaxation and search for lower electronic states in our DFT code, 3 runs (190 atoms): 21 to 51 s each on one H100.", "HSE06 in our DFT code: both charges' relaxations, the points of both curves, and the searches for lower electronic states (190 atoms): 255 s on one H100.", "HSE06 relaxation of the perfect supercell, and band edges in the primitive cell, in our DFT code (190 atoms): 22 s on one H200.", "HSE06 electron–phonon couplings with the band edges in our DFT code (190 atoms): 52 s on one H100.", "DD-r²SCAN in our DFT code: both charges' relaxations, the points of both curves, and the searches for lower electronic states (190 atoms): 360 s on one H100.", "DD-r²SCAN relaxation of the perfect supercell, and band edges in the primitive cell, in our DFT code (190 atoms): 14 s on one H200.", "HISS in our DFT code: both charges' relaxations, the points of both curves, and the searches for lower electronic states (190 atoms): 335 s on one H100.", "HISS relaxation of the perfect supercell, and band edges in the primitive cell, in our DFT code (190 atoms): 28 s on one H200.", "r²SCAN in our DFT code: both charges' relaxations, the points of both curves, and the searches for lower electronic states (190 atoms): 1,091 s on 32 vCPUs (AMD EPYC 9755).", "r²SCAN relaxation of the perfect supercell, and band edges in the primitive cell, in our DFT code (190 atoms): 12 s on 32 vCPUs (AMD EPYC)."]}